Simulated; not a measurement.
{"formula": "Sr4GaMoO8", "space_group": "Cmmm", "property": "band gap and magnetic moments under pressure", "method": {"name": "r²SCAN+U (U = 2.7 eV on Mo), from cells of slightly less and more volume with the shape and atoms relaxed, at 0 K", "program": "dft", "known_error": "In our tests of r²SCAN on nine mostly stiff crystals without moments, the gap's dE/d ln V was on average 1.0 eV from the measured one and its dE/dP 7 meV per GPa, though a soft crystal's error per GPa can be many times that, and those tests say nothing of a magnet's slopes."}, "notes": ["The remaining notes are on the crystal's structure and ground state.", "The gap in r²SCAN+U may be too narrow, but a U on Mo or W can also open a gap in a crystal that is really a metal.", "r²SCAN+U can choose the wrong magnetic order, or give one to a crystal that really has none.", "A U can give moments to a compound with one d electron that really has none, as it does the metal SrVO₃, and VO₂, whose ions really pair."], "caution": "Some of these results are doubtful; see the notes after them.", "values": {"gap_slope_with_pressure_meV_per_GPa": 2.4, "gap_slope_with_log_volume_eV": -0.32, "least_direct_gap_slope_with_log_volume_eV": -0.32, "log_moment_slope_with_log_volume": 0.16, "hydrostatic_bulk_modulus_GPa": 133}, "structure": {"cell": {"a": 5.487, "b": 12.633, "c": 5.554}, "sites": [["Sr", "4i", 0, 0.3515, 0], ["Sr", "4j", 0, 0.1452, 0.5], ["Ga", "2a", 0, 0, 0], ["Mo", "2c", 0.5, 0, 0.5], ["O", "4i", 0, 0.1579, 0], ["O", "4j", 0, 0.3391, 0.5], ["O", "8o", 0.2549, 0, 0.2508]], "relaxed_in": "r²SCAN+U (U = 2.7 eV on Mo)", "starting_structure": "a guess, made by putting other elements into another crystal's structure, and relaxing or resizing it with learned potentials"}, "ground_state": {"method": "r²SCAN+U", "program": "dft", "energy_above_hull_meV_per_atom": 0, "band_gap_eV": 1.18, "magnetic_order": "antiferromagnetic"}, "notes_on_the_results": {"notes": ["With 2% less and more volume (steps of 0.02 in ln V), and the shape and atoms relaxed, in the same magnetic order, the pressure changes by +2.79 and −2.52 GPa, which is a bulk modulus of 133 GPa. Each 1% of volume changes a by 0.36%, b by 0.27% and c by 0.36%.", "The r²SCAN+U gap changes by +6 meV when squeezed and by −6 meV when stretched, so dE/d ln V is −0.32 eV and dE/dP is 2.4 meV per GPa.", "The least direct gap changes by +6 meV when squeezed and by −7 meV when stretched, so its dE/d ln V is −0.32 eV and its dE/dP is 2.4 meV per GPa.", "The integral of the spin density's size, which is 0.08 μB per atom, changes by −0.31% when squeezed and by +0.31% when stretched, so d ln m/d ln V is 0.16.", "Its elastic constants didn't settle whether the structure is mechanically stable, and these results are for it with its symmetry kept.", "A slope of under 1 eV in the volume is within the method's error, so even its sign is unsure."]}, "run_times": {"this_property": ["r²SCAN+U relaxation in a fixed cell, 6 runs (28 atoms, 135 k-points, spin-polarised): from 33 s (3 steps) to 61 s (5 steps) on 16 vCPUs (AMD EPYC), summing to 4.3 min.", "r²SCAN+U single point with band energies, 3 runs (28 atoms, 135 k-points, spin-polarised): from 24 s to 34 s (both of those: bands at 37 k-points) on 16 vCPUs (AMD EPYC), summing to 85 s.", "Together these used 92 vCPU-minutes."]}}